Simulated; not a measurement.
{"material": "amorphous Fe₆₄Si₁₉Zr₁₇", "nominal_atomic_percent": {"Fe": 64.0, "Si": 19.0, "Zr": 17.0}, "how_its_cells_were_made": "The learned potential PET-OMat-S 1.0 cooled 4 melts of about 100 atoms (starting temperature 1900 to 2000 K) at 21 to 22 K/ps, with its pressure corrected to DFT's, to 45% of their starting temperature, and then to 300 K in a few ps. VASP, in r²SCAN at one k-point, with collinear spin from a ferromagnetic start, then relaxed each glass's atoms and volume at 0 K. So fast a quench leaves more disorder than a real glass has, and the composition may really crystallise or unmix.", "cell": "Number 3 of 4. One cell's values scatter about the glass's.", "atoms_in_the_cell": {"Fe": 64, "Si": 19, "Zr": 17}, "structure": {"method": "A learned potential's quench, relaxed in r²SCAN by VASP.", "cubic_cell_side_angstrom": 11.095, "positions_angstrom": {"Fe": [[10.15, 5.13, 3.17], [3.28, 11.04, 3.41], [1.75, 9.33, 2.83], [9.74, 10.78, 9.93], [0.04, 8.49, 10.04], [7.39, 10.41, 9.72], [2.18, 9.25, 0.36], [8.91, 1.86, 5.91], [9.82, 7.14, 4.93], [2.22, 3.02, 7.73], [9.44, 4.67, 5.92], [0.14, 4.4, 0.85], [9.04, 8.72, 8.55], [3.84, 8.18, 3.14], [2.58, 5.26, 8.8], [6.43, 0.01, 0.82], [7.81, 5.78, 4.45], [2.67, 2.27, 3.35], [2.03, 0.31, 7.73], [2.3, 5.17, 6.39], [6.71, 7.9, 9.51], [7.42, 1.5, 7.87], [0.01, 4.48, 7.86], [8.95, 10.94, 7.54], [10.95, 1.68, 0.12], [1.19, 3.58, 9.89], [7.7, 8.3, 4.75], [7.45, 4.3, 10.65], [0.44, 7.39, 3.27], [4.93, 6.19, 10.02], [8.63, 3.91, 8.12], [9.08, 2.91, 1.52], [1.08, 10.78, 10.05], [4.69, 8.48, 5.31], [7.43, 1.48, 3.23], [0.39, 5.69, 5.23], [8.76, 8.78, 10.97], [8.28, 10.07, 2.52], [6.83, 6.48, 0.49], [2.51, 7.32, 10.16], [2.4, 7.05, 4.83], [9.72, 0.92, 3.44], [0.22, 2.5, 2.47], [4.01, 1.19, 0.36], [2.32, 1.15, 5.57], [4.17, 3.5, 1.92], [8.38, 10.69, 5.05], [2.11, 9.1, 8.67], [4.88, 2.04, 4.47], [4.48, 5.81, 1.62], [2.47, 5.23, 0.33], [1.93, 0.5, 1.34], [6.23, 6.71, 5.99], [0.08, 6.86, 0.95], [8.31, 1.85, 10.08], [6.36, 3.39, 8.78], [9.68, 9.04, 6.27], [6.61, 2.38, 0.73], [8.45, 6.72, 6.93], [10.78, 0.23, 5.82], [6.13, 7.22, 3.08], [4.52, 7.88, 0.54], [4.51, 4.49, 7.47], [4.31, 11.02, 5.46]], "Si": [[10.22, 9.42, 4.0], [5.16, 1.42, 2.35], [8.91, 3.28, 3.96], [6.66, 8.81, 0.97], [0.63, 5.88, 9.95], [9.01, 5.24, 1.05], [5.95, 1.25, 9.86], [3.29, 3.28, 5.58], [6.59, 5.71, 8.22], [0.03, 9.97, 7.95], [2.08, 2.89, 0.93], [6.57, 0.94, 5.66], [4.15, 10.12, 1.48], [2.34, 7.23, 1.63], [2.34, 1.57, 9.73], [0.94, 0.47, 3.68], [9.86, 3.64, 10.15], [3.86, 9.88, 7.32], [8.72, 0.68, 1.01]], "Zr": [[10.79, 1.74, 8.32], [3.91, 7.22, 7.53], [6.75, 4.35, 2.47], [6.79, 3.68, 5.95], [6.66, 9.47, 7.03], [10.78, 10.0, 1.34], [0.38, 2.93, 5.24], [4.56, 1.57, 7.54], [4.51, 5.53, 4.49], [5.97, 10.15, 3.64], [1.73, 9.44, 5.57], [8.81, 7.51, 2.36], [0.4, 7.15, 7.51], [4.28, 3.58, 10.3], [4.52, 9.92, 9.88], [1.83, 4.87, 3.01], [9.07, 6.31, 9.65]]}}, "density": {"method": "The volume that VASP's r²SCAN gave after the learned potential's quench.", "known_error": "Against 31 measured amorphous metals it was 3% high on average, and its root-mean-square error in a change was 9%.", "g_per_cm3": 6.88}}